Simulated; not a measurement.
{"formula": "Cu3Ru4O12", "space_group": "Im-3", "property": "relaxed structure and formation energy", "method": {"name": "r²SCAN+U (U = 3 eV on Cu)", "program": "dft", "known_error": "On oxides, oxysalts and halides of mono- and divalent Cu in our tests, each left out of the fit of its elements' energies, it missed measured formation enthalpies by 0.02 eV per atom on average. Its competing phases and elements may have used one too. Put on one zero, their energies agreed within 0.13 meV per atom in nine of ten, but about one magnetic run in fifty ended in another state."}, "notes": ["A learned potential took the relaxation's first steps, and DFT finished it. No distortion of lower symmetry was looked for, except any that an order of spins or orbitals brings, so the crystal may be unstable against one.", "The hull is built from a list of measured and predicted phases of these elements, in the same method. Most of those were relaxed by a learned potential and then loosely by DFT, which in a few left the potential's cell as it was.", "The energies of the metals with a U, and of O₂, F₂ and Cl₂, each have a shift that is fitted to measured formation enthalpies.", "The states at the Fermi level are averaged over about 0.1 eV.", "The formation energy is relative to Cu's fitted energy, hcp Ru and O₂'s fitted energy.", "Our list of phases has no other structure of this formula, so none was compared.", "The calculation leaves out spin–orbit coupling, which is strong on Ru, and can change or remove the moments, and with them the order and any gap.", "r²SCAN+U can choose the wrong magnetic order, or give one to a crystal that really has none."], "caution": "Some of these results are doubtful; see the notes after them.", "values": {"formation_energy_eV_per_atom": -1.087, "energy_above_hull_meV_per_atom": 0, "band_gap_eV": 0.0, "states_at_fermi_level_per_eV_per_atom": 0.25, "unenhanced_sommerfeld_coefficient_mJ_per_K2_per_mol_of_atoms": 0.58, "density_g_per_cm3": 6.56, "volume_Å3_per_atom": 10.48, "magnetic_order": "ferrimagnetic", "kind_of_order_is_decided_in_this_method": true, "net_moment_μB_per_formula_unit": 7.0, "dimensions_of_bonding": 3, "is_polar": false, "nearest_neighbours_Å": {"Cu–O": 1.91, "Ru–O": 1.96}, "neighbours": {"Cu": "8 O (4 at 1.91 and 4 at 2.72 Å) [CuO₄ square]", "Ru": "6 O at 1.96 Å [RuO₆ octahedron]", "O": "2 Cu at 1.91 and 2.72 Å and 2 Ru at 1.96 Å"}, "shortest_distances_of_other_pairs_Å": {"Cu–Ru": 3.19, "Cu–Cu": 3.68, "Ru–Ru": 3.68}, "lowest_mixture_of_other_formulas": [{"formula": "Ru2O5", "space_group": "C2/c", "share_of_atoms": 0.368, "formation_energy_eV_per_atom": -1.136, "structure_is_from": "Alexandria"}, {"formula": "CuO", "space_group": "C2/c", "share_of_atoms": 0.316, "formation_energy_eV_per_atom": -0.813, "structure_is_from": "the Materials Project"}, {"formula": "RuO2", "space_group": "P4_2/mnm", "share_of_atoms": 0.316, "formation_energy_eV_per_atom": -1.292, "structure_is_from": "the Materials Project"}], "energy_above_that_mixture_meV_per_atom": -3}, "structure": {"cell": {"a": 7.357}, "sites": [["Cu", "6b", 0, 0.5, 0.5], ["Ru", "8c", 0.25, 0.25, 0.25], ["O", "24g", 0, 0.1811, 0.3134]], "relaxed_in": "r²SCAN+U (U = 3 eV on Cu)", "before_relaxation": {"source": "a calculated one from the Alexandria database", "space_group": "Im-3", "cell": {"a": 7.399}, "sites": [["Cu", "6b", 0, 0.5, 0.5], ["Ru", "8c", 0.25, 0.25, 0.25], ["O", "24g", 0, 0.1776, 0.314]]}}, "notes_on_the_results": {"notes": ["The relaxed crystal is itself among the listed phases, one from Alexandria.", "Occupations of the d shells' natural orbitals, out of 1 for each spin, with U = 3 eV on Cu: Cu, majority 1.00 × 2, 0.99, 0.98, 0.93 and minority 1.00 × 3, 0.98, 0.43.", "The electrons with a U may settle in several states, and this is the lowest that a search found in this cell.", "Its electrons could fill whole bands, but these overlap the next by at least 1.31 eV.", "The crystal comes out as a metal with its U, which suits insulators: a U favours moments, and an order of charges or orbitals that would open a gap can be missed."]}, "run_times": {"relaxation_and_ground_state": ["The learned potential PET-MAD, first guess at the structure, which DFT may not use (19 atoms): 13 s on 4 vCPUs (AMD EPYC).", "r²SCAN+U single point (19 atoms, 4×4×4 k-mesh, spin-polarised): 21 s on 4 vCPUs (AMD EPYC).", "r²SCAN+U search for the lowest filling of the orbitals, 2 runs (19 atoms, 3×3×3 k-mesh, spin-polarised, light settings): 12 to 13 s each on 4 vCPUs (Intel Xeon).", "r²SCAN+U single point, 6 runs (19 atoms): from 6 s (6×6×6 k-mesh, light settings) to 19 s (6×6×6 k-mesh, spin-polarised, light settings) on 4 vCPUs (AMD EPYC), summing to 67 s.", "r²SCAN+U single point, 14 runs (spin-polarised): from 10 s (19 atoms, 6×6×6 k-mesh, light settings) to 1.9 min (38 atoms, 250 k-points) on 16 vCPUs (AMD EPYC), summing to 7.0 min.", "r²SCAN+U relaxation, 2 runs (spin-polarised): 16 s (19 atoms, 6×6×6 k-mesh, 6 steps) and 69 s (38 atoms, 5×5×5 k-mesh, 5 steps) on 16 vCPUs (AMD EPYC).", "r²SCAN+U single point with band energies, 2 runs (19 atoms, 8×8×8 k-mesh, spin-polarised): 14 s (bands at 23 k-points) and 20 s (bands at 90 k-points) on 16 vCPUs (AMD EPYC).", "Together these used 2.5 vCPU-hours."]}}